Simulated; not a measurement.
{"formula": "ZrO2", "space_group": "Fm-3m", "property": "vacancy", "of": {"defect": "O vacancy", "charge": 0}, "method": {"name": "r²SCAN supercell, relaxed in a fixed cell", "program": "dft", "known_error": "In 25 pure metals the vacancy's energy was 0.3 eV from the measured one on average and up to 1.1 eV off, and O's in twelve oxides 0.8 eV and up to 1.9; no alloy or metallic compound was checked, and of magnetic compounds only two oxides, whose O vacancies were 0.3 and 0.9 eV too high."}, "notes": ["It is in a supercell of 81 atoms that repeats every 10.8 Å.", "In the compound the chemical potential of O is at most its element's, and wherever it is lower, the vacancy costs less by as much.", "Only the neutral defect was calculated, though in a crystal with a gap a charged one may cost less.", "The remaining notes are on the crystal's structure and ground state.", "A real form can lie above another if it is made at high pressure or temperature. DFT can also misrank two forms, as r²SCAN puts rutile above anatase, and hcp Co above bcc.", "The gap in r²SCAN is typically 20 to 30% too narrow, by our tests."], "values": {"formation_energy_with_its_atom_put_in_its_element_eV": 6.14, "the_same_with_no_atom_moved_eV": 6.36, "element_as": "O₂ molecules", "change_of_net_moment_muB": 0.0}, "structure": {"cell": {"a": 5.089}, "sites": [["Zr", "4a", 0, 0, 0], ["O", "8c", 0.25, 0.25, 0.25]], "relaxed_in": "r²SCAN", "starting_structure": "a measured one from the Crystallography Open Database"}, "ground_state": {"method": "r²SCAN", "program": "dft", "energy_above_hull_meV_per_atom": 56, "magnetic_order": "none"}, "notes_on_the_results": {"notes": ["Relaxing moves the nearest atoms: 4 Zr by 0.03 Å inwards on average; 6 O by 0.09 Å inwards on average.", "The crystal's gap in r²SCAN is 3.89 eV, and the vacancy leaves 2.0 electrons in it, about 2.7 eV above the valence band.", "A learned potential (PET-OMat) gave DFT its first guess, and found no other low minimum by pushing the atoms around this vacancy. DFT also started from the undistorted crystal, and that gave the form that counts. Also relaxed: the same site from its first guess, 0.44 eV higher (its largest move is O's 0.29 Å and its highest filled level lies about 4.1 eV above the valence band).", "The remaining notes are on the crystal's structure and ground state.", "The crystal lies 56 meV per atom above another structure of this formula, a measured one (COD 2300296) in space group P2_1/c."]}, "run_times": {"this_property": ["The learned potential PET-OMat, relaxations of a supercell with a vacancy (80 atoms, 1 defect position): 46 s on 16 vCPUs (AMD EPYC).", "r²SCAN relaxation in a fixed cell, 4 runs (2×2×2 k-mesh): from 13 s (81 atoms, 4 steps) to 23 s (80 atoms, spin-polarised, 2 steps) on 16 vCPUs (AMD EPYC), summing to 69 s.", "r²SCAN single point, 6 runs (80 atoms, 2×2×2 k-mesh, spin-polarised): 17 to 22 s each on 16 vCPUs (AMD EPYC), summing to 1.9 min.", "r²SCAN single point, 4 runs: from 3 s (3 atoms, 6×6×6 k-mesh) to 34 s (80 atoms, 16 k-points) on 4 vCPUs, summing to 68 s.", "Together these used 66 vCPU-minutes.", "Its runs, timed or not, include those on the perfect crystal, but not any shared ones behind its element's energy."]}}